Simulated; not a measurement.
{"fragment": "SiHF3", "formula": "SiHF3", "face": "Rh(111)", "about": "Part of a network of reactions for the thermal atomic layer deposition of Rh on itself. The slab was cut from the crystal at rev-vdW-DF2's lattice (a = 3.811 Å), and is 6.6 Å thick, with its lowest 50% of atoms held. In rev-vdW-DF2's tests of this slab with Cl, CO and an adatom, a finer k-mesh than the energies' moved an energy of adsorption by up to 0.01 eV (0.6%), a wider cell (where the site was the same) by 0.04 eV (2.1%), and more held layers by 0.06 eV (3.0%), where the percentages are of those energies' mean size. The clean slab has no moment in rev-vdW-DF2, but r²SCAN+rVV10 has a magnetic state that is 3 meV an atom lower, which isn't used.", "method": "Plane-wave PAW DFT. rev-vdW-DF2 made the structures and vibrations, from starts that learned potentials proposed, and r²SCAN+rVV10, optB88-vdW and RPBE are single points on those structures. optB88-vdW is close kin to rev-vdW-DF2, so their agreement shows little, and RPBE has no dispersion, so it binds large fragments too weakly. A star marks what is adsorbed. Each fragment is alone in its cell on a clean face, where a film that grows is crowded and rough. Energies are electronic, with no zero-point energy unless they say so. The slab is Rh64, with its lowest 32 atoms held, in a cell of 1.01 nm² by 25 Å, with a dipole correction. Its k-mesh is 2×2 shifted for structures and 3×3 shifted for energies, which are extrapolated from a Gaussian smearing of 0.2 eV. Each energy had a search for lower electronic states. rev-vdW-DF2's also tested for a magnet, and the other methods have spin only where it found one. Free molecules and solids were relaxed in rev-vdW-DF2 too, in cells and meshes of their own, and each method has one cutoff for them and the slab. Atoms count as bonded within 1.22 times the sum of their covalent radii plus 0.1 Å, and hollows of different stacking aren't told apart. Wavenumbers are with the slab held still, so by the reduced mass the stretch of a bond to one of its atoms is too low, by up to about half where that atom is much the lighter.", "search": "The learned potential PET-MAD relaxed 112 starts, which were made by bringing the free molecule down onto the face, so a form that lies behind a barrier isn't among them. It then tried 64 changes to the lowest. Another learned potential relaxed 144 more starts. DFT relaxed 5 of the proposed structures.", "known_errors": ["Against 9 binding energies of H, O and small molecules on Ru, Rh and Ir, derived from measurements, the mean absolute error was 0.33 eV (29% of the mean size) in rev-vdW-DF2, 0.49 (43%) in r²SCAN+rVV10, 0.33 (29%) in optB88-vdW and 0.29 (25%) in RPBE. In rev-vdW-DF2, all of them were too strong. RPBE's error is mostly that of NH₃ and two alkanes, which it binds too weakly or not at all. In rev-vdW-DF2, 7 differences between them of over 0.2 eV (0.61 on average) were 25% off, and 100% had the right sign. So rev-vdW-DF2 missed our pass mark (0.2 eV and 25%, with differences under 50% off and 85% right in sign). Trends between faces are barely tested. No measured case had a halogen, a precursor or a large ligand, or was on Mo or a compound.", "A random 75 early fragments were searched again, about three times as hard and from another seed. In rev-vdW-DF2 that found a state over 0.1 eV lower (3% of a mean formation energy) in 6 of them, by at most 0.8 eV. The larger ones among them had had about 50 to 65 starts on PET-MAD, where later ones have 112."], "first_starts_that_became_something_else_on_PET-MAD": {"SiF3* + H*": 72}, "adsorption_energy_eV": {"reaction": "SiHF3(g) → SiHF3*", "rev-vdW-DF2": -0.21, "r²SCAN+rVV10": -0.34, "optB88-vdW": -0.3, "RPBE": 0.14, "range": "0.48 eV, 194% of their mean size (0.13 eV without RPBE)", "signs": "differ, but only by RPBE's"}, "formation_energy_eV": {"reaction": "3 HF(g) + SiH4(g) → SiHF3* + 3 H2(g)", "rev-vdW-DF2": -4.13, "r²SCAN+rVV10": -4.5, "optB88-vdW": -4.37, "RPBE": -3.38, "range": "1.12 eV, 27% of their mean size (0.37 eV without RPBE)", "signs": "agree"}, "desorption": {"about": "Whole, by detailed balance with an ideal gas, assuming that every collision sticks with no barrier, on 15 sites a nm². It may react sooner. The adsorbate's atoms vibrate harmonically on a rigid slab, with imaginary modes and those under 50 cm⁻¹ raised to that, which understates the entropy of what is loosely bound.", "°C": [200, 300, 400], "rev-vdW-DF2_zero_point_change_on_adsorbing_eV": 0.02, "free_energy_of_adsorption_at_10_Pa_eV": {"rev-vdW-DF2": [0.88, 1.09, 1.3], "r²SCAN+rVV10": [0.75, 0.96, 1.17], "optB88-vdW": [0.79, 1.0, 1.21]}, "log10_rate_constant_per_s": {"rev-vdW-DF2": [13.3, 13.5, 13.6], "r²SCAN+rVV10": [11.9, 12.4, 12.7], "optB88-vdW": [12.3, 12.7, 12.9], "range": [1.4, 1.1, 0.9]}, "unbound_at_this_structure_or_too_weakly_bound_for_a_rate_in": ["RPBE"]}, "in_rev-vdW-DF2": {"bonded": "no bond to the slab", "bonds_to_the_slab_Å": "none, and the nearest contact is 3.25 Å", "own_bonds_Å": {"F1–Si2": 1.59, "Si2–H3": 1.47, "Si2–F4": 1.59, "Si2–F5": 1.59}, "bader_charge_e": -0.05, "bader_charges_e": {"F1": -0.86, "Si2": 3.15, "H3": -0.64, "F4": -0.86, "F5": -0.86}, "work_function_eV": {"clean": 5.43, "with_it": 4.85}, "largest_move_of_a_slab_atom_Å": 0.0, "wavenumbers_cm-1": "17 18 22 38 46 48 282 282 387 805 807 810 939 939 2292", "structure_Å": "F1 0.00 0.00 3.25; Si2 -1.29 0.74 3.80; H3 -1.29 0.74 5.27; F4 -1.29 2.23 3.25; F5 -2.58 0.00 3.25"}, "doubts": ["Some of these results are doubtful; see the notes after them."], "notes_on_the_results": {"doubts": ["In DFT 3 of its 5 starts didn't stay whole, and the lowest of those became SiF3* + H*, so this minimum may be a high and short-lived one, whose energy is no guide to how strongly the face binds it."]}, "run_times": ["a search for a fragment's poses with the learned potential PET-MAD (69 atoms): 508 s on 16 vCPUs (Intel Xeon).", "relaxations with a learned potential, and not DFT (69 atoms): 18 s on one shared H100.", "rev-vdW-DF2 relaxation of a slab, 6 runs (64 to 69 atoms): 27 to 440 s each on 16 vCPUs (AMD EPYC, Intel Xeon).", "rev-vdW-DF2 single point on a slab, with a search for lower electronic states, 3 runs (64 to 69 atoms): 18 to 314 s each on 16 vCPUs (AMD EPYC).", "r²SCAN+rVV10 single point on a slab, with a search for lower electronic states, 2 runs (64 to 69 atoms): 101 to 123 s each on 16 vCPUs (AMD EPYC).", "optB88-vdW single point on a slab, with a search for lower electronic states, 2 runs (64 to 69 atoms): 40 to 210 s each on 16 vCPUs (AMD EPYC, Intel Xeon).", "RPBE single point on a slab, with a search for lower electronic states, 2 runs (64 to 69 atoms): 29 to 38 s each on 16 vCPUs (AMD EPYC).", "rev-vdW-DF2 force constants of an adsorbate by finite differences in the DFT code (69 atoms): 771 s on 16 vCPUs (AMD EPYC)."]}